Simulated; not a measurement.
{"step": "SiBrI2* → SiI2* + Br*", "face": "TaSi₂(10-12)", "about": "Part of a network of reactions for the thermal atomic layer deposition of TaSi2 on itself. The slab was cut from the crystal at rev-vdW-DF2's lattice (a = 4.800, c = 6.586 Å), and is 7.6 Å thick, with its lowest 52% of atoms held and Si outermost. In rev-vdW-DF2 it had the lowest surface energy of 24 endings of 6 low-index faces that aren't polar, each in its smallest cell, at chemical potentials midway between those of the film's equilibria with its two neighbouring solids. In rev-vdW-DF2's tests of this slab with Cl, CO and an adatom, a finer k-mesh than the energies' moved an energy of adsorption by up to 0.009 eV (0.6%), a wider cell (where the site was the same) by 0.01 eV (0.7%), and more held layers by 0.06 eV (3.8%), where the percentages are of those energies' mean size.", "method": "Plane-wave PAW DFT in our DFT code. rev-vdW-DF2 made the structures and vibrations, from starts that learned potentials proposed, and r²SCAN+rVV10, optB88-vdW and RPBE are single points on those structures. optB88-vdW is close kin to rev-vdW-DF2, so their agreement shows little, and RPBE has no dispersion, so it binds large fragments too weakly. A star marks what is adsorbed. Each fragment is alone in its cell on a clean face, where a film that grows is crowded and rough. Energies are electronic, with no zero-point energy unless they say so. The slab is Ta27Si60, with its lowest 45 atoms held, in a cell of 1.53 nm² by 25 Å, with a dipole correction. Its k-mesh is 2×2 shifted for structures and 3×3 shifted for energies, which are extrapolated from a Gaussian smearing of 0.2 eV. Each energy had a search for lower electronic states. rev-vdW-DF2's also tested for a magnet, and the other methods have spin only where it found one. Wavenumbers are with the slab held still, so by the reduced mass the stretch of a bond to one of its atoms is too low, by up to about half where that atom is much the lighter. Reactants and products are each at their lowest found, and apart, from runs that aren't among those timed here. Atoms count as bonded within 1.22 times the sum of their covalent radii plus 0.1 Å, and hollows of different stacking aren't told apart.", "search": "The learned potential PET-MAD began 18 scans and 40 guesses with the bonds half made, and refined the lowest, which it also tried at 24 other places. Another learned potential climbed from 32 copies of the lowest tops. DFT tried 4 of the lowest paths, and a lower one may exist. Moves between sites and conformers are taken to be faster than the step. One calculator jumped between all these structures, which is the likely cause of any warning on its trajectory's energy.", "known_errors": ["Against 15 barriers of small molecules on Ru, Rh, Ir and NiAl, derived from measurements (three are those of functionals that match molecular beams, one of them RPBE), the mean absolute error was 0.41 eV (46% of the mean size) in rev-vdW-DF2, 0.50 (55%) in r²SCAN+rVV10, 0.35 (39%) in optB88-vdW and 0.16 (18%) in RPBE. On average rev-vdW-DF2 put the 7 from the gas 0.56 eV (77%) too low, the 5 splittings on the surface 0.29 eV (31%) too low and the 3 recombinations 0.28 eV (22%) too high. In rev-vdW-DF2, 29 differences between them of over 0.2 eV (0.87 on average) were 58% off, and 86% had the right sign. So rev-vdW-DF2 missed our pass mark (0.2 eV and 25%, with differences under 50% off and 85% right in sign). RPBE met it. Trends between faces are barely tested. No measured case had a halogen, a precursor or a large ligand, or was on Mo or a silicide.", "A random 162 steps were searched again on PET-MAD alone, about three times as hard and from another seed. In rev-vdW-DF2 its top was over 0.1 eV lower (about 14% of a typical barrier) in 24, and that much higher in 11. Only 10 of the lower ones were converged saddles that lead to the products, and those were at most 0.5 eV lower.", "As a test of the program alone, VASP made r²SCAN+rVV10 single points on the same structures for 1099 steps of smaller fragments without spin. Its barriers differed from our DFT code's by a mean 0.004 eV (0.6% of their mean size), and by at most 0.03."], "outcome": "The top is a saddle that was converged on DFT's forces, with a negative curvature along its mode. DFT relaxations from its two sides gave the structures before and after it. Those could stop at 0.05 eV/Å, so either may be a shelf and no true minimum.", "top_above_the_reactants_eV": {"rev-vdW-DF2": 0.26, "r²SCAN+rVV10": 0.29, "optB88-vdW": 0.25, "RPBE": 0.28, "range": "0.04 eV, 15% of their mean size (0.04 eV without RPBE)"}, "reaction_energy_eV": {"rev-vdW-DF2": -0.28, "r²SCAN+rVV10": -0.42, "optB88-vdW": -0.22, "RPBE": -0.22, "range": "0.20 eV, 70% of their mean size (0.20 eV without RPBE)", "signs": "agree"}, "rates": {"about": "By transition-state theory, at kT/h over the highest in free energy of the top and the two sides, with no tunnelling, diffusion or count of equivalent paths. Where two fragments meet, a constant is per site, and is to be multiplied by both coverages. The adsorbate's atoms vibrate harmonically on a rigid slab, with imaginary modes and those under 50 cm⁻¹ raised to that, which understates the entropy of what is loosely bound.", "°C": [200, 300, 400], "forward": {"rev-vdW-DF2_zero_point_change_to_the_top_eV": -0.01, "rev-vdW-DF2_prefactor_over_the_top_at_300_°C_per_s": "2.8e+12", "log10_rate_constant_per_s": {"rev-vdW-DF2": [9.7, 10.2, 10.5], "r²SCAN+rVV10": [9.4, 10.0, 10.3], "optB88-vdW": [9.8, 10.3, 10.6], "RPBE": [9.6, 10.1, 10.4], "range": [0.4, 0.3, 0.3], "range_without_RPBE": [0.4, 0.3, 0.3]}}, "backward": {"rev-vdW-DF2_zero_point_change_to_the_top_eV": -0.01, "rev-vdW-DF2_prefactor_over_the_top_at_300_°C_per_s": "3.7e+12", "log10_rate_constant_per_s": {"rev-vdW-DF2": [6.8, 7.8, 8.5], "r²SCAN+rVV10": [5.1, 6.4, 7.3], "optB88-vdW": [7.6, 8.5, 9.1], "RPBE": [7.3, 8.2, 8.9], "range": [2.5, 2.1, 1.8], "range_without_RPBE": [2.5, 2.1, 1.8]}}}, "in_rev-vdW-DF2": {"apart": {"SiBrI2*": "Si to 1 Ta; I to 1 Si and 1 Ta", "Br*": "Br to 1 Si and 1 Ta", "SiI2*": "I to 1 Ta; Si to 1 Si and 1 Ta"}, "along_the_path": {"before": {"eV_against_the_top_on_the_structures_mesh": -0.14, "parting_Br1–Si2_Å": 2.44, "bonded": "Br to 1 Ta; Si to 1 Ta"}, "top": {"eV_against_the_top_on_the_structures_mesh": 0.0, "parting_Br1–Si2_Å": 3.1, "bonded": "Br to 1 Si and 1 Ta; Si to 1 Ta"}, "after": {"eV_against_the_top_on_the_structures_mesh": -0.21, "parting_Br1–Si2_Å": 4.17, "bonded": "Br to 1 Si and 1 Ta; Si to 1 Si and 1 Ta"}}, "at_the_top": {"bonds_to_the_slab_Å": {"Br1–Si(s)": [2.63], "Br1–Ta(s)": [2.83], "Si2–Ta(s)": [2.51]}, "own_bonds_Å": {"Si2–I3": 2.5, "Si2–I4": 2.5}, "bader_charge_e": -0.63, "bader_charges_e": {"Br1": -0.52, "Si2": 0.72, "I3": -0.41, "I4": -0.42}, "work_function_eV": {"clean": 4.94, "with_it": 4.95}, "d_band_centre_of_the_bonded_atoms_when_clean_eV": 0.62, "largest_move_of_a_slab_atom_Å": 0.18, "wavenumbers_cm-1": "51i 15 21 34 59 63 72 96 113 133 323 384", "structure_Å": "Br1 0.00 0.00 1.54; Si2 2.09 -2.28 1.72; I3 3.63 -1.08 3.30; I4 1.03 -3.99 3.20; Ta(s) 0.77 0.61 -1.11; Si(s) -1.72 -0.50 -0.38; Ta(s) 2.17 -2.30 -0.79"}}, "run_times": ["a search for a fragment's poses with the learned potential PET-MAD (91 atoms): 535 s on 16 vCPUs (AMD EPYC).", "a search for a step's saddles with the learned potential PET-MAD (91 atoms): 1,142 s on 16 vCPUs (AMD EPYC).", "rev-vdW-DF2 search for a saddle and its ends in our DFT code, with the learned potential PET-MAD choosing the steps, 2 runs (91 atoms): 531 to 673 s each on 16 vCPUs (AMD EPYC, Intel Xeon).", "rev-vdW-DF2 relaxation of a slab in our DFT code (87 atoms): 36 s on 16 vCPUs (AMD EPYC).", "rev-vdW-DF2 single point on a slab in our DFT code, with a search for lower electronic states, 3 runs (87 to 91 atoms): 24 to 328 s each on 16 vCPUs (AMD EPYC).", "r²SCAN+rVV10 single point on a slab in our DFT code, with a search for lower electronic states, 2 runs (87 to 91 atoms): 135 to 186 s each on 16 vCPUs (AMD EPYC).", "optB88-vdW single point on a slab in our DFT code, with a search for lower electronic states, 2 runs (87 to 91 atoms): 43 to 101 s each on 16 vCPUs (AMD EPYC, Intel Xeon).", "RPBE single point on a slab in our DFT code, with a search for lower electronic states, 2 runs (87 to 91 atoms): 48 to 73 s each on 16 vCPUs (AMD EPYC).", "searches for saddles and their ends with a learned potential, and not DFT (91 atoms): 20 s on one shared H100.", "rev-vdW-DF2 force constants of an adsorbate by finite differences in our DFT code (91 atoms): 605 s on 16 vCPUs (AMD EPYC)."]}